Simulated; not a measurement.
{"formula": "LaAg2InF8", "space_group": "P2/m", "property": "large polarons", "method": {"name": "r²SCAN, by Fröhlich's model and Feynman's solution of it, from the band masses, the Born charges and the vibrations at Γ", "program": "dft", "known_error": "In our tests on six simple semiconductors and halides, the electrons' coupling lay within 20% of the value that follows from measurements in five (listed by Devreese, arXiv:cond-mat/0004497) and was half of it in CuCl (whose measured phonon we took from memory), and holes, edges of d or f bands and compounds of Pb, Bi or Po weren't tested."}, "notes": ["The remaining notes are on the crystal's structure and ground state.", "r²SCAN puts Cu's and Ag's filled d levels too high, so such a compound's gap is typically 1 to 2 eV too narrow, and can close."], "caution": "Some of these results are doubtful; see the notes after them.", "values": {"electron_frohlich_coupling": null, "electron_polaron_binding_meV": null, "electron_polaron_mass_m_e": null, "hole_frohlich_coupling": null, "hole_polaron_binding_meV": null, "hole_polaron_mass_m_e": null, "mean_longitudinal_polar_phonon_meV": null}, "structure": {"cell": {"a": 3.922, "b": 7.697, "c": 5.825, "beta": 91.8}, "sites": [["Ag", "2i", 0, 0.2724, 0], ["La", "1g", 0.5, 0, 0.5], ["In", "1h", 0.5, 0.5, 0.5], ["F", "2m", 0.0046, 0, 0.7367], ["F", "2n", 0.0265, 0.5, 0.2951], ["F", "4o", 0.4772, 0.2721, 0.7172]], "relaxed_in": "r²SCAN", "starting_structure": "a calculated one from the Alexandria database"}, "ground_state": {"method": "r²SCAN", "program": "dft", "energy_above_hull_meV_per_atom": 71, "magnetic_order": "none"}, "notes_on_the_results": {"notes": ["A vibration at Γ is too near zero to tell whether the crystal would distort. It lies at 24i cm⁻¹, and its kinetic energy is 55% F and 34% In. The model can't be solved with that vibration. ε∞, which doesn't depend on the vibrations, is 2.68."]}, "run_times": {"this_property": ["r²SCAN DFPT Γ-point phonons, permittivity and Born charges with their ground state (12 atoms, 84 k-points, further k-points of its own for the field's response): 64 s on 16 vCPUs (Intel Xeon).", "r²SCAN single point with band energies, 2 runs (12 atoms, 48 k-points, bands at 105 k-points): 8 to 21 s each on 16 vCPUs (Intel Xeon).", "r²SCAN single point with band energies, 2 runs (12 atoms, 48 k-points, bands at 10 k-points): 14 s each on 4 vCPUs (Intel Xeon).", "Together these used 27 vCPU-minutes."]}}